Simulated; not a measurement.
{"formula": "BaRh(PO4)2", "space_group": "C2/m", "property": "magnetocrystalline anisotropy and orbital moments", "method": {"name": "r²SCAN with spin–orbit coupling, by second variation with a local stand-in for r²SCAN's exchange–correlation kernel in the spins' response", "program": "dft", "known_error": "On 20 ferromagnetic metals in our tests, given their measured structures and orders, it had the measured easy direction for 15 and the anisotropy constant within a factor of two for 10, but another order can reverse its sign."}, "notes": ["These values belong to the calculated collinear order, which may well not be the real one, and another order would have others.", "The finest k-mesh has 2,048 points, with 97 empty bands and a smearing of 0.1 eV.", "An element's sites are numbered as they come in the structure.", "The remaining notes are on the crystal's structure and ground state.", "Without a U, r²SCAN can turn an insulating oxide or halide with moments into a metal.", "r²SCAN can give a metal moments that are too large, or that the real one lacks, and can choose the wrong order."], "caution": "The crystal's structure or ground state is in some doubt; see the notes after the results.", "structure": {"cell": {"a": 8.052, "b": 5.207, "c": 7.771, "beta": 95.46}, "sites": [["Ba", "2a", 0, 0, 0], ["Rh", "2c", 0, 0, 0.5], ["P", "4i", 0.3729, 0, 0.699], ["O", "4i", 0.2424, 0, 0.5419], ["O", "4i", 0.3135, 0, 0.8779], ["O", "8j", 0.0149, 0.258, 0.3136]], "relaxed_in": "r²SCAN", "starting_structure": "a calculated one from the Alexandria database"}, "values": {"anisotropy_constant_MJ_per_m3": null}, "ground_state": {"method": "r²SCAN", "program": "dft", "energy_above_hull_meV_per_atom": 18, "magnetic_order": "ferromagnetic", "kind_of_order_is_decided_in_this_method": false}, "notes_on_the_results": {"notes": ["None of the figures below is given as a value, since it is an oxide or a halide that comes out as a metal, which is often false and then spoils the anisotropy.", "Spin–orbit coupling is added to the collinear state by second variation. In r²SCAN the spin moments within atomic spheres are Rh 0.43, O1 0.09, O3 0.05 μB. The net spin moment gives μ₀M = 0.07 T.", "The easiest direction comes out as [203]. Spins along b cost 4.59 meV per magnetic atom more, and along [3 0 −2], the hardest, 4.68. The barrier between the first two is K = 4.53 MJ/m³, to within about 0.23 from the k-points and their smearing.", "Orbital moments within atomic spheres, in second variation, with the spins along [203] and then along b, and positive where parallel to the atom's spin: Rh 0.146 and 0.037; O1 0.011 and 0.001; O3 0.002 and 0.005 μB.", "The remaining notes are on the crystal's structure and ground state.", "The magnetic order is undecided, since the lowest states are too close to rank with confidence.", "The ground state's Fermi level lies about 0.5 eV below a gap of about 1.5 eV, with 1 hole between them for every 12 atoms.", "The ground state leaves out spin–orbit coupling, which is strong on Rh, and can change or remove the moments, and with them the order and any gap."]}, "run_times": {"this_property": ["r²SCAN single point with force-theorem magnetic anisotropy, 2 runs (12 atoms, 256 k-points, spin-polarised): 36 s and 2.0 min (2,048-point k-mesh for the non-self-consistent bands) on 16 vCPUs (AMD EPYC).", "pymatgen, Ewald sums of magnetic dipoles: 1 s on 4 vCPUs (Intel Xeon).", "Together these used 42 vCPU-minutes."]}}